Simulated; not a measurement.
{"formula": "LaAuGe2", "space_group": "Cmcm", "property": "optical response and colour of a metal", "method": {"name": "r²SCAN", "program": "dft", "known_error": "In our tests on 21 metals, its reflectance near 633 nm missed the measured one by 4 percentage points in the median, but by 19 to 28 in copper, TiN and AuAl₂, and in an earlier test by 38 in VN."}, "notes": ["The spectrum is that of independent particles, without local fields or spin–orbit coupling. The free electrons' damping isn't calculated, but taken as 0.1 eV. The transitions between bands are smeared by 0.1 eV, and their lifetimes, which would smooth peaks and dips, are left out.", "A reflectance is a flat surface's at normal incidence, and the colour is that of its mirror reflection in daylight. They and ε are means over polarisations. The film is free-standing and has that mean ε, and the sunlight is AM1.5G. The sphere is far smaller than the wavelength, and a value for a range is a mean over photon energy.", "r²SCAN puts the filled d bands of Au too high, so any transitions from them begin too low, in a true metal by some tenths of an eV. r²SCAN misplaces the f levels of La, so the transitions from or to them are unreliable.", "The lowest plasmon is taken as the first energy at which ε₁ rises through zero with an ε₂ under 2, or under 5 if that zero is sharp. The strongest peak of energy loss can lie far higher. Over 8 eV ε₁ often grazes zero, so the plasmon can be many eV wide, and another zero could have counted. Its energy hasn't been tested against measurement."], "structure": {"cell": {"a": 4.517, "b": 17.722, "c": 4.456}, "sites": [["La", "4c", 0, 0.1033, 0.25], ["Au", "4c", 0, 0.3259, 0.25], ["Ge", "4c", 0, 0.4676, 0.25], ["Ge", "4c", 0, 0.7522, 0.25]], "relaxed_in": "r²SCAN", "starting_structure": "a guess, made by putting other elements into another crystal's structure, and relaxing or resizing it with learned potentials"}, "values": {"unscreened_plasma_energy_of_free_electrons_eV": 3.54, "least_unscreened_plasma_energy_over_polarisations_eV": 2.73, "polarisation_of_plasmon_and_onset": "along c", "lowest_plasmon_eV": 13.0, "interband_onset_eV": null, "reflectance_percent": {"450 nm": 50, "550 nm": 54, "633 nm": 56, "650 nm": 56}, "permittivity_at_633_nm": {"ε1": -1.8, "ε2": 19}, "interband_ε2": {"0.5 eV": 74, "0.75 eV": 49, "1 eV": 36, "1.25 eV": 25, "1.5 eV": 22, "2 eV": 19, "3 eV": 15, "5 eV": 7.2}, "plasmonic_quality_−ε1/ε2_at_633_nm": 0.09, "colour_CIELAB": {"L*": 78, "a*": 0, "b*": 4, "C*": 4}, "sunlight_absorbed_by_an_opaque_piece_percent": 40, "daylight_through_a_10_nm_film_percent": 25, "width_of_hyperbolic_range_eV": 0.0, "absorption_of_a_small_sphere_in_water_um2_per_um3": {"400 to 700 nm": 16, "700 to 1350 nm": 5.1}, "mean_interband_ε2_from_800_to_2500_nm": 37}, "ground_state": {"method": "r²SCAN", "program": "dft", "energy_above_hull_meV_per_atom": 35, "magnetic_order": "none"}, "notes_on_the_results": {"notes": ["The free electrons' plasma energy is 3.54 eV (3.4 along a, 2.7 along b and 4.3 along c). The plasmon is given for light polarised along c, where the crystal conducts best. With the transitions between bands, the lowest plasmon lies at 13.00 eV, where that polarisation's ε₁ rises through zero and ε₂, with the free electrons' part, is 0.69.", "For light polarised along c, the ε₂ of the transitions between bands is already over 1 at 0.3 eV, the lowest energy that is looked at, so no onset is given. A clear window, in which it stays under 1 just above the plasmon, is looked for only where the plasmon lies under 5 eV.", "At 633 nm, by axis, ε is −0.02 + 14i along a, 4.8 + 24i along b and −10 + 20i along c. Depending on the polarisation, it reflects 48% along a, 54% along b and 65% along c, a contrast of 17 points.", "The absorption of a small sphere of it in water has no strong, clear peak between 0.5 and 5 eV, but rises to 72 μm² per μm³ by 5 eV. The sphere's plasmon needs ε₁ near −3.5 and a small ε₂.", "From 0.73 eV to 3.06 eV, ε₁ is negative for one polarisation and positive for another. But to count as hyperbolic it has to be larger in size than ε₂ in both, and no such range is 0.05 eV wide. Within that stretch it comes nearest at 1.39 eV, where ε is −10 + 15i along a, 15 + 22i along b and −17 + 31i along c."]}, "run_times": {"this_property": ["r²SCAN single point with independent-particle optics (8 atoms, 320 k-points, 160-point k-mesh for the optics, 134 bands, k·p interpolation between the k-points): 85 s on 4 vCPUs (AMD EPYC)."]}}